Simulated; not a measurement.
{"formula": "Cs2KGaSb2", "space_group": "Ibam", "property": "orbital make-up of the electronic states", "method": {"name": "r²SCAN+rVV10, with Löwdin's projections of the states", "program": "our DFT code", "known_error": "In our tests on 61 crystals, our DFT code and VASP agreed within 0.05 eV on a centre and 1 point on a share nine times in ten, but another choice of orbitals often changes a share by 10 to 60% of itself, and typically moves a centre by 0.1 eV, or by 0.3 for an early metal's d and 0.7 for a metal's p."}, "notes": ["Our DFT code projects the states on free atoms' orbitals, made orthogonal by Löwdin's method, and our own script averages over energy, so counts and shares are approximate.", "A shell's centre is the mean energy of the middle 80% of its filled states, over all its element's atoms, and its marks are the means around their 10% and 90% points. Its count includes its share of the bonds, so a formally empty shell has one too.", "Energies are from the valence-band top, and states are counted down to −17 eV. A shell may have gaps between its marks, so its centre is a mean and needn't be a level. Weight in a distant band can pull a mark far out, and the centre too.", "The shares of the highest filled and the lowest empty state are means over any states that are degenerate with them. Those within 0.3 eV can differ, since a flatter band nearby can outweigh that state.", "The empty d shell of Cs isn't projected on, so the other atoms' shares take in part of that weight.", "These states are calculated without spin–orbit coupling, which would split Cs 5p and Sb 5p.", "The remaining notes are on the crystal's structure and ground state.", "Without spin–orbit coupling, a narrow gap in r²SCAN+rVV10 of a compound of Sb, Te, Hg or Tl can be too wide as well as too narrow."], "caution": "Some of these results are doubtful; see the notes after them.", "structure": {"cell": {"a": 8.013, "b": 16.311, "c": 7.358}, "sites": [["Cs", "8j", 0.2473, 0.3305, 0], ["K", "4a", 0, 0, 0.25], ["Ga", "4b", 0.5, 0, 0.25], ["Sb", "8j", 0.1836, 0.5883, 0]], "relaxed_in": "r²SCAN+rVV10", "starting_structure": "a calculated one from the Open Quantum Materials Database"}, "values": {"filled_shells": {"Cs 5p": {"electrons_per_atom": 6.0, "centre_eV": -9.69, "lower_mark_eV": -10.0, "upper_mark_eV": -9.2}, "K 3p": {"electrons_per_atom": 6.0, "centre_eV": -14.87, "lower_mark_eV": -15.0, "upper_mark_eV": -14.7}, "Ga 4s": {"electrons_per_atom": 1.2, "centre_eV": -5.96, "lower_mark_eV": -9.9, "upper_mark_eV": -4.3}, "Ga 4p": {"electrons_per_atom": 2.0, "centre_eV": null, "lower_mark_eV": null, "upper_mark_eV": -0.9}, "Sb 5s": {"electrons_per_atom": 1.6, "centre_eV": -8.14, "lower_mark_eV": -9.9, "upper_mark_eV": -5.1}, "Sb 5p": {"electrons_per_atom": 4.2, "centre_eV": -1.17, "lower_mark_eV": -3.9, "upper_mark_eV": -0.2}}, "shares_within_0.3_eV_of_the_valence_band_top_percent": {"Sb 5p": 90, "Ga 4p": 1, "the rest": 9}, "shares_within_0.3_eV_of_the_conduction_band_bottom_percent": {"Sb 5p": 31, "Ga 4s": 26, "Ga 4p": 3, "Sb 5s": 1, "the rest": 40}, "shares_of_the_highest_filled_state_percent": {"Sb 5p": 95, "the rest": 5}, "shares_of_the_lowest_empty_state_percent": {"Sb 5p": 25, "Ga 4s": 24, "Ga 4p": 6, "Sb 5s": 2, "the rest": 43}}, "ground_state": {"method": "r²SCAN+rVV10", "program": "our DFT code", "energy_above_hull_meV_per_atom": 1, "magnetic_order": "none"}, "notes_on_the_results": {"notes": ["Part of Ga 4p lies far down, among the s bands, which pull its lower mark down to −9.0 eV, and can pull its centre too, which comes out at −3.41 eV, so neither is given as a value.", "The highest energy at which Cs 5p holds most of the states is −8.85 eV, with no empty range between that and the next filled states. The highest energy at which K 3p holds most of the states is −14.65 eV, and the next band begins 4.25 eV above that.", "The rest of the states lies in shells that aren't named, such as most elements' outer s, or in no orbital, as between the atoms. At the conduction-band bottom it is so large that the named shells are a poor description. Most metals' empty p shells aren't projected on, so their neighbours' counts and shares take in part of that weight."]}, "run_times": {"this_property": ["Our DFT code, r²SCAN+rVV10 single point with density of states (12 atoms, 4×4×4 k-mesh, 9×9×9 k-mesh for the density of states): 51 s on 16 vCPUs (Intel Xeon)."]}}